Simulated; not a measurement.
{"formula": "V2Co3Pt", "space_group": "Cmmm", "property": "magnetocrystalline anisotropy and orbital moments", "method": {"name": "r²SCAN with spin–orbit coupling, in the projected form, by second variation, summed by tetrahedra", "program": "dft", "known_error": "On 20 ferromagnetic metals in our tests, given their measured structures and orders, it had the measured easy direction for 16 and the anisotropy constant within a factor of two for 10, but another order can reverse its sign. r²SCAN has no unique form for spins that can tilt. On 60 random magnets with small cells, in the DFT code but with smearing, older PAW data and coarser k-meshes, the spin–orbit part in its multicollinear form, which we trust less, differed from the projected form's by a median of 21%, and had the other sign for 6. In the projected form, second variation came within 10% of self-consistent runs for 56 of the 58 of those that had both."}, "notes": ["With so heavy an element, second variation can be a third off a self-consistent result.", "The anisotropy is for 0 K, and includes the dipolar energy. We haven't tested the orbital moments against measurements.", "The remaining notes are on the crystal's structure and ground state.", "r²SCAN puts the magnetic metals Cr, Fe and Co too low in energy beside many of their compounds, so one that has been made can seem unstable, most of all where that element is among its competing phases.", "r²SCAN can give a metal moments that are too large, or that the real one lacks, and can choose the wrong order."], "values": {"anisotropy_constant_MJ_per_m3": 0.88, "anisotropy_energy_meV_per_magnetic_atom": 0.13, "easy_axis": "c", "hard_axis": "b", "direction_is_clear_of_the_k_point_error": true, "orbital_moments_μB": {"spins along c": {"Co1": 0.044, "Co2": 0.052}, "spins along a": {"Co1": 0.054, "Co2": 0.044}}}, "structure": {"cell": {"a": 3.807, "b": 11.22, "c": 3.427}, "sites": [["V", "4i", 0, 0.3356, 0], ["Co", "2c", 0.5, 0, 0.5], ["Co", "4j", 0, 0.1715, 0.5], ["Pt", "2a", 0, 0, 0]], "relaxed_in": "r²SCAN", "starting_structure": "a calculated one from the Alexandria database"}, "ground_state": {"method": "r²SCAN", "program": "dft", "energy_above_hull_meV_per_atom": 126, "magnetic_order": "antiferromagnetic"}, "notes_on_the_results": {"notes": ["In the calculated order, spins are opposed in all of the Co2–Co2 pairs at 2.59 Å and in none of the Co1–Co2 pairs at 2.71 Å. An element's sites are numbered as they come in the structure. The real crystal's pattern can be another.", "Spin–orbit coupling is added to the collinear state by second variation. In r²SCAN the spin moments within atomic spheres are Co1 ±1.56, Co2 ±1.52 μB.", "The easiest direction is c. Spins along a cost 0.134 meV per magnetic atom more, and along b, the hardest, 0.614. The barrier between the first two is K = 0.88 MJ/m³, to within about 0.04 from the k-points and how they are summed.", "In meV per magnetic atom, the energy along a less that along c is made of +0.163 from spin–orbit coupling in second variation with smearing, −0.013 from removing the smearing and −0.016 from the dipolar fields between the atoms (without a sample's shape). Half the change in each element's spin–orbit energy is V −0.017, Co −0.131, Pt +0.241. That splits what two elements cause together equally between them, and would add up to the first part if second order were exact. Here the shares add up to +0.094, which is far from it, so they are at best a rough guide to which element causes the anisotropy.", "Orbital moments are means over a site's atoms, projected on orthogonalised (Löwdin) atomic orbitals, in second variation, and positive where parallel to the atom's spin.", "The dipolar part is summed over the spin density of the run without spin–orbit coupling. It leaves out each atom's field on itself, taking an atom to be all the points that lie nearest to it.", "In its projected form, r²SCAN sees the spin density only along the direction that is being tested, so a tilt of the spins away from that direction has no exchange field.", "The finest k-mesh has 9,720 points. The directions' energies are summed on it by tetrahedra, which have no smearing but converge more slowly with the k-mesh. The density, the spin and orbital moments and the elements' shares have a Gaussian smearing of 0.1 eV. The PAW data and the cutoff, of 627 eV, are the defaults of the DFT code."]}, "run_times": {"this_property": ["r²SCAN single point (12 atoms, 360 k-points, spin-polarised): 43 s on 8 vCPUs (Intel Xeon).", "NumPy and SciPy, dipolar sum over the spin density: 4 s on 8 vCPUs (Intel Xeon).", "r²SCAN single point with force-theorem magnetic anisotropy, continued from the converged state, 2 runs (12 atoms, 360 k-points, spin-polarised): 5.5 min (2,880-point k-mesh for the non-self-consistent bands) and 12 min (9,720-point k-mesh for the non-self-consistent bands) on 8 vCPUs (Intel Xeon).", "Together these used 2.5 vCPU-hours."]}}